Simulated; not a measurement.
{"subject": "Diffusion of S in place of Al, with one Al vacancy, along the coincidence interface of Al-terminated θ-CuAl2(001) with Ta-terminated WC-type TaN(0001)", "series": ["Vacancies, alone or with a guest, diffusing along the coincidence interface of Al-terminated θ-CuAl2(001) with Ta-terminated WC-type TaN(0001), in which the moving element changes", "Diffusion of S in place of Al, with one Al vacancy, along interfaces of CuAl2 (θ phase), in which the liner or cap changes"], "method": "Plane-wave PAW r²SCAN, at a cutoff of 510 eV, with no spin–orbit coupling, zero-point energy, tunnelling or entropy. The periodic cell has 198 sites and one defect, 8.5 Å from its images. Its size is fixed, as are the atoms at its second interface, 13.0 Å away through the CuAl2 and 11.0 Å on the other side. The perfect crystal's cell has 96 sites, and meshes that are about as dense. A learned potential proposed the defect's forms and the hops between them, some of several atoms at once, from 4.5 Å into the CuAl2, where heights are negative, to 1.0 Å beyond the interface. The guest wasn't tried on the sites of the TaN or inside that, where it may lie lower. An optimiser of ours then relaxed on r²SCAN's forces the forms that might be lowest, and the forms and saddles of the lowest routes, aiming at 0.03 eV/Å, on 4 k-points and with a Gaussian smearing of 0.25 eV. Those runs had no spin. It passed by those of the host's hops that the potential, corrected by the case's DFT results, put about 0.3 eV or more under their route's top. For some lesser hop it found only a path that stays under the route's top, and no saddle. Hops in which atoms pass from site to site in a ring round the cell, or that take an antisite about half its width from the rest of the defect, were left out. Each relaxed hop was traced from end to end, in steps that move no atom by more than about 1 Å, so a short one may have no points but its ends and its top. No frequencies were calculated. Each energy is a single point on 22 k-points, with a search for lower electronic states, extrapolated from a smearing of 0.15 eV. There the program solves a few k-points and interpolates to the rest, and the search's trials take a coarser mesh. The other methods are such single points on r²SCAN's deciding structures, on 22 k-points, scaled to their own volume of CuAl2: PBEsol (480 eV, lengths × 1.0011) and RPBE (480 eV, lengths × 1.0199). Lengths, charges and moments are r²SCAN's. A route is a chain of hops that carries S on without end, at least partly along the named direction, and its migration barrier is its highest point over that defect's lowest form. A guest and its vacancy or extra atom travel together, within about half the cell's width, so routes on which they part are left out. Of the host's atoms only Al was sent from site to site, so forms and routes with antisites weren't sought, though any that turned up count. They could raise or lower the barrier. Each migration barrier counts from the lowest state in its own cell, so where the interface binds the mover it can have a higher one than the crystal and still carry more.", "known_errors": "In random cases without a gap, a second search, twice as hard and on another potential, changed the easiest direction's value by 0.03 eV on average (2% of the mean value), and by over 0.1 eV in 4 of 32, and the other direction's by 0.02 eV on average (1% of the mean value), and by over 0.1 eV in 3 of 32. In tests, mostly of metals' grain boundaries, a new search in a cell of about twice the area changed the easiest direction's value by 0.15 eV on average (8% of the mean value), and by over 0.1 eV in 7 of 12, and the other direction's by 0.13 eV on average (6% of the mean value), and by over 0.1 eV in 3 of 11. One ordered boundary or interface at 0 K isn't a real one, which is more disordered and has many routes. ", "lab_check": "This sort missed its lab check, of activation energies along wires' interfaces. Differences between liners or caps were off by 0.39 eV, or 128% of their measured size. Real liners and caps are often amorphous, and ours are crystals.", "clean_interface": {"method": "r²SCAN", "surface_cells_of_wire_and_partner": [3, 15], "angle_between_their_shortest_lattice_vectors_deg": 15.0, "wire_strain_percent": 0, "partner_principal_strains_percent": [0.1, -3.7], "wire_thickness_A": 13.0, "partner_thickness_A": 11.0, "wire_atoms_in_a_full_layer": 18, "wire_atoms_added_at_the_interface": 3, "wires_outer_layers": [{"atoms": 15, "spacing_from_the_partners_first_layer_A": 2.29}], "pairs_across_the_interface": {"Al-N": {"shortest_A": 3.65}, "Al-Ta": {"shortest_A": 2.73, "within_3.49_A": {"pairs_per_nm2": 41.7, "mean_A": 2.83}}, "Cu-Ta": {"shortest_A": 4.0}}, "work_of_parting_one_layer_within_the_wire_J_m2": 2.36, "found_by": "learned potentials' searches over translations and the number of the wire's formula units, with the lowest forms relaxed in r²SCAN. The orientation and termination were chosen, and the interface was kept sharp.", "antisites": "Unlike atoms of the wire have changed places beside the clean interface, so some may lie on the other element's sites. Sites here are named by their atoms in the clean cell. So a guest or vacancy in such an atom's place is really on the other sublattice, and its binding includes that antisite's removal, while the other element in its place restores the crystal's order."}, "doubts": ["Some of these results are doubtful; see the notes after them."], "in_the_perfect_crystal": [{"defect": "S in place of Al, with one Al vacancy", "searched": {"PET-MAD": {"starts": 122, "forms": 43, "paths": 248}, "r²SCAN": {"forms": 5, "paths": 3, "further_tops_looked_at": 3}}, "forms": [{"form": "A", "S": {"neighbours_A": {"Al": [2.36, 2.37, 2.41], "Cu": [2.44, 2.45]}, "next_atom_beyond_those_A": 3.29, "Voronoi_volume_A3": 17.4, "from_the_nearest_Al_site_A": 1.11}, "emptiest_Al_site_before_it_was_emptied": {"neighbours_A": {"Cu": [2.56, 2.56, 2.56, 2.56], "Al": [2.7, 2.85, 2.85, 3.07, 3.07, 3.07, 3.07, 3.19, 3.19, 3.19, 3.19]}, "next_atom_beyond_those_A": 4.24, "Voronoi_volume_A3": 15.6}, "nearest_atom_to_that_site_now_A": 2.43, "S_to_that_A": 2.43, "over_the_lowest_form_eV": {"r²SCAN": 0.0}}, {"form": "B", "S": {"neighbours_A": {"Al": [2.31, 2.38, 2.67], "Cu": [2.33, 2.58]}, "next_atom_beyond_those_A": 3.09, "Voronoi_volume_A3": 18.2, "from_the_nearest_Al_site_A": 1.21, "Bader_charge_e": -1.41}, "emptiest_Al_site_before_it_was_emptied": {"neighbours_A": {"Cu": [2.56, 2.56, 2.56, 2.56], "Al": [2.7, 2.85, 2.85, 3.07, 3.07, 3.07, 3.07, 3.19, 3.19, 3.19, 3.19]}, "next_atom_beyond_those_A": 4.24, "Voronoi_volume_A3": 15.6}, "nearest_atom_to_that_site_now_A": 1.95, "S_to_that_A": 1.95, "over_the_lowest_form_eV": {"r²SCAN": 0.01}}, {"form": "C", "S": {"neighbours_A": {"Al": [2.29, 2.38, 2.43], "Cu": [2.39]}, "next_atom_beyond_those_A": 2.82, "Voronoi_volume_A3": 17.0, "from_the_nearest_Al_site_A": 1.17, "Bader_charge_e": -1.6}, "emptiest_Al_site_before_it_was_emptied": {"neighbours_A": {"Cu": [2.56, 2.56, 2.56, 2.56], "Al": [2.7, 2.85, 2.85, 3.07, 3.07, 3.07, 3.07, 3.19, 3.19, 3.19, 3.19]}, "next_atom_beyond_those_A": 4.24, "Voronoi_volume_A3": 15.6}, "nearest_atom_to_that_site_now_A": 2.58, "S_to_that_A": 2.87, "over_the_lowest_form_eV": {"r²SCAN": 0.35}}], "main_hops": [{"hop": 1, "between_forms": ["B", "C"], "atoms_that_move_A": [["Al", 2.84], ["S", 0.84]], "S_at_the_top": {"neighbours_A": {"Al": [2.35, 2.36, 2.42, 2.74], "Cu": [2.47, 2.72]}, "next_atom_beyond_those_A": 3.26, "Voronoi_volume_A3": 17.1, "Bader_charge_e": -1.6}, "top_over_its_two_ends_eV": {"r²SCAN": [0.89, 0.55]}, "top_over_the_lowest_form_eV": {"r²SCAN": 0.9}}], "lowest_route_in_any_direction": {"hops_in_a_repeat": 14, "repeat_A": 4.8, "highest_hop": 1, "migration_barrier_eV": {"r²SCAN": 0.9, "PBEsol": 0.86, "RPBE": 0.8}}}], "at_the_interface": [{"defect": "S in place of Al, with one Al vacancy", "searched": {"PET-MAD": {"starts": 686, "forms": 453, "paths": 655}, "r²SCAN": {"forms": 48, "paths": 20, "further_tops_looked_at": 21}}, "forms": [{"form": "A", "S": {"height_A": -0.73, "neighbours_A": {"Ta": [2.47, 2.49, 2.5]}, "next_atom_beyond_those_A": 2.8, "Voronoi_volume_A3": 19.3, "from_the_nearest_Al_site_A": 0.37}, "antisites": ["Cu on Al, 2.5 Å from the empty site"], "atoms_between_sites": ["Cu"], "element_of_the_empty_site": "Cu", "emptiest_Al_site_before_it_was_emptied": {"height_A": -4.14, "neighbours_A": {"Cu": [2.51, 2.53, 2.53, 2.62, 2.69], "Al": [2.7, 2.87, 2.96, 3.02, 3.09, 3.09]}, "next_atom_beyond_those_A": 3.16, "Voronoi_volume_A3": 15.8}, "nearest_atom_to_that_site_now_A": 0.57, "S_to_that_A": 4.05, "host_atoms_well_off_their_sites": 2, "over_the_lowest_form_eV": {"r²SCAN": 0.0}}, {"form": "B", "S": {"height_A": -3.27, "neighbours_A": {"Al": [2.23, 2.35, 2.47], "Cu": [2.28]}, "next_atom_beyond_those_A": 3.03, "Voronoi_volume_A3": 16.8, "from_the_nearest_Al_site_A": 1.48}, "antisites": ["Cu on Al, 2.6 Å from the empty site"], "atoms_between_sites": ["Al", "S"], "element_of_the_empty_site": "Cu", "emptiest_Al_site_before_it_was_emptied": {"height_A": -4.01, "neighbours_A": {"Cu": [2.56, 2.58, 2.82, 2.85], "Al": [2.79, 2.81, 2.85, 2.86, 2.87, 2.93, 3.16, 3.18]}, "next_atom_beyond_those_A": 3.41, "Voronoi_volume_A3": 16.9}, "nearest_atom_to_that_site_now_A": 0.43, "S_to_that_A": 4.18, "host_atoms_well_off_their_sites": 1, "over_the_lowest_form_eV": {"r²SCAN": 0.23}}, {"form": "C", "S": {"height_A": -4.07, "neighbours_A": {"Cu": [2.39, 2.62], "Al": [2.39, 2.4, 2.56]}, "next_atom_beyond_those_A": 3.06, "Voronoi_volume_A3": 18.2, "from_the_nearest_Al_site_A": 0.94}, "antisites": ["Cu on Al, 2.6 Å from the empty site"], "atoms_between_sites": ["S"], "element_of_the_empty_site": "Cu", "emptiest_Al_site_before_it_was_emptied": {"height_A": -4.01, "neighbours_A": {"Cu": [2.56, 2.58, 2.82, 2.85], "Al": [2.79, 2.81, 2.85, 2.86, 2.87, 2.93, 3.16, 3.18]}, "next_atom_beyond_those_A": 3.41, "Voronoi_volume_A3": 16.9}, "nearest_atom_to_that_site_now_A": 0.47, "S_to_that_A": 3.57, "host_atoms_well_off_their_sites": 1, "over_the_lowest_form_eV": {"r²SCAN": 0.31}}], "main_hops": [{"hop": 1, "between_forms": ["one that isn't listed", "one that isn't listed"], "atoms_that_move_A": [["Al", 3.41]], "Al_at_the_top": {"height_A": -3.49, "neighbours_A": {"S": [2.28], "Cu": [2.31, 2.46]}, "next_atom_beyond_those_A": 2.71, "Voronoi_volume_A3": 18.4}, "top_over_the_lowest_form_eV": {"r²SCAN": 1.62}}, {"hop": 2, "between_forms": ["one that isn't listed", "one that isn't listed"], "atoms_that_move_A": [["S", 2.5], ["Al", 1.05]], "S_at_the_top": {"height_A": -4.53, "neighbours_A": {"Al": [2.34, 2.4, 2.44, 2.77], "Cu": [2.56]}, "next_atom_beyond_those_A": 3.04, "Voronoi_volume_A3": 16.7}, "top_over_the_lowest_form_eV": {"r²SCAN": 1.67}}, {"hop": 3, "between_forms": ["one that isn't listed", "one that isn't listed"], "atoms_that_move_A": [["Al", 2.39]], "Al_at_the_top": {"height_A": -3.62, "neighbours_A": {"Cu": [2.35, 2.45, 2.51, 2.62], "Al": [2.66, 2.87]}, "next_atom_beyond_those_A": 3.12, "Voronoi_volume_A3": 18.2}, "top_over_the_lowest_form_eV": {"r²SCAN": 1.73}}, {"hop": 4, "between_forms": ["B", "C"], "atoms_that_move_A": [["Al", 3.73], ["S", 1.27]], "S_at_the_top": {"height_A": -4.33, "neighbours_A": {"Al": [2.29, 2.3, 2.32], "Cu": [2.3]}, "next_atom_beyond_those_A": 3.13, "Voronoi_volume_A3": 19.0}, "top_over_its_two_ends_eV": {"r²SCAN": [1.53, 1.45]}, "top_over_the_lowest_form_eV": {"r²SCAN": 1.76}}], "lowest_route_along_[010]": {"highest_hop": 4, "migration_barrier_eV": {"r²SCAN": 1.76, "PBEsol": 2.01, "RPBE": 1.48}}, "lowest_route_along_[-100]": {"highest_hop": 4, "migration_barrier_eV": {"r²SCAN": 1.76, "PBEsol": 2.01, "RPBE": 1.48}}}], "result": {"in the perfect crystal": {"migration_barrier_eV": {"r²SCAN": 0.9, "PBEsol": 0.86, "RPBE": 0.8}}, "along [010]": {"migration_barrier_eV": {"r²SCAN": 1.76, "PBEsol": 2.01, "RPBE": 1.48}}, "along [-100]": {"migration_barrier_eV": {"r²SCAN": 1.76, "PBEsol": 2.01, "RPBE": 1.48}}, "segregation_energy_eV_negative_if_bound": {"r²SCAN": -0.99, "PBEsol": -1.13, "RPBE": -0.9}, "easiest_top_over_the_lowest_state_in_the_perfect_crystal_eV": {"r²SCAN": 0.77, "PBEsol": 0.89, "RPBE": 0.57}, "easiest_direction_less_the_perfect_crystal_eV": {"r²SCAN": 0.86, "PBEsol": 1.15, "RPBE": 0.68}, "agreement": "The methods agree on the sign. In r²SCAN, PBEsol and RPBE the migration barrier is higher along the interface. They span 0.47 eV, or 41% of the largest.", "with_the_segregation_energy_counted": {"about": "That difference plus the segregation energy is the change in the activation energy of the flux that this defect carries, while it's dilute and in equilibrium with the perfect crystal. A strongly bound one soon fills its sites, and then gains less. Another defect may carry more.", "easiest_direction_less_the_perfect_crystal_eV": {"r²SCAN": -0.13, "PBEsol": 0.02, "RPBE": -0.23}, "agreement": "In r²SCAN and RPBE that flux has a lower activation energy along the interface. In PBEsol the difference is within 0.05 eV of zero. They span 0.25 eV, or 109% of the largest."}, "log10_rates": {"about": "The common logarithm of (kT/h) exp(−E/kT), per second, with that migration barrier as E. The prefactor is assumed, and entropies and correlation are left out, so it may be off by a few powers of ten. It's for a defect that is already there.", "at_100_C": {"easiest direction": {"r²SCAN": -10.9, "PBEsol": -14.3, "RPBE": -7.1, "spread": 7.2}, "perfect crystal": {"r²SCAN": 0.7, "PBEsol": 1.3, "RPBE": 2.1, "spread": 1.4}}, "at_400_C": {"easiest direction": {"r²SCAN": -0.0, "PBEsol": -1.9, "RPBE": 2.1, "spread": 4.0}, "perfect crystal": {"r²SCAN": 6.4, "PBEsol": 6.7, "RPBE": 7.2, "spread": 0.8}}}}, "structures": {"of": "S in place of Al, with one Al vacancy, at the interface, relaxed in r²SCAN", "cell_A": [[6.0007, 6.0007, 0.0], [-12.0015, 6.0007, 0.0], [-0.9272, -0.064, 23.9931]], "interface_at_z_A": 12.0, "symbols": "Cu Cu Cu Cu Cu Cu N N N N N N N N N N N N N N N Ta Ta Ta Ta Ta Ta Ta Ta Ta Ta Ta Ta Ta Ta Ta Al Al Al Al Al Al Al Al Al Al Al Al Cu Cu Cu Cu Cu Cu Cu Cu Cu Cu Cu Cu Cu Cu Cu Cu Cu Cu Cu Cu Cu Cu Cu Cu Ta Ta Ta Ta Ta Ta Ta Ta Ta Ta Ta Ta Ta Ta Ta N N N N N N N N N N N N N N N Ta Ta Ta Ta Ta Ta Ta Ta Ta Ta Ta Ta Ta Ta Ta N N N N N N N N N N N N N N N Ta Ta Ta Ta Ta Ta Ta Ta Ta Ta Ta Ta Ta Ta Ta Cu Al Al Al Al Al Al Al Al Al Al Al Al Al Al Al Al Al Al Al Al Al Al Al Al Al Al Al Al Al Al Al Al Al Al Al Al Al Al Al Al Al Al Al Al Al Al Al Al S", "lowest_form_A": [[-6.84, 4.75, 23.86], [-3.06, 8.53, 23.86], [-11.8, 5.64, 23.96], [-9.94, 7.49, 23.96], [0.02, 4.35, 0.05], [-1.68, 2.67, 0.04], [0.07, 7.65, 20.4], [0.88, 4.84, 20.41], [-2.72, 8.46, 20.39], [-1.93, 5.66, 20.37], [-1.14, 2.86, 20.42], [-5.54, 9.25, 20.35], [-4.74, 6.47, 20.36], [-3.93, 3.65, 20.37], [2.88, 6.84, 20.41], [-8.33, 10.06, 20.38], [-7.52, 7.26, 20.35], [-6.74, 4.45, 20.39], [-10.32, 8.06, 20.36], [-9.53, 5.26, 20.32], [-12.33, 6.05, 20.37], [-4.31, 2.05, 21.84], [2.48, 5.23, 21.94], [-1.12, 8.83, 21.93], [-0.34, 6.02, 21.84], [0.49, 3.23, 21.89], [-3.97, 9.68, 21.79], [-3.15, 6.85, 21.8], [-2.37, 4.08, 21.85], [-1.52, 1.22, 21.89], [-6.73, 10.42, 21.82], [-5.95, 7.66, 21.87], [-5.14, 4.86, 21.81], [-8.71, 8.44, 21.81], [-7.97, 5.68, 21.79], [-10.72, 6.43, 21.77], [-3.83, 6.52, 0.21], [-0.23, 8.9, 1.35], [-1.0, 6.49, 0.24], [-4.47, 9.22, 0.33], [-8.41, 5.08, 0.23], [-7.11, 9.76, 0.19], [-6.54, 7.14, 0.32], [2.37, 4.18, 0.43], [1.74, 6.92, 0.22], [0.64, 2.03, 0.43], [4.48, 6.3, 0.42], [-3.81, 3.68, 0.26], [-2.65, 8.15, 2.11], [-5.36, 5.37, 2.05], [-8.26, 8.48, 1.98], [-5.78, 10.92, 1.99], [-2.85, 2.01, 1.97], [0.61, 5.54, 2.01], [-5.57, 5.28, 4.41], [-2.58, 8.27, 4.52], [-5.5, 11.32, 4.41], [-8.62, 8.14, 4.33], [0.41, 5.23, 4.4], [-2.5, 2.3, 4.32], [-2.52, 8.22, 6.99], [-5.48, 5.28, 6.78], [-8.59, 8.16, 6.74], [-5.6, 11.36, 7.03], [-2.55, 2.43, 6.69], [0.49, 5.32, 6.83], [-5.24, 5.02, 9.12], [-3.82, 9.92, 8.65], [-8.02, 10.55, 7.56], [-8.37, 8.52, 9.11], [-0.66, 4.17, 8.7], [-2.56, 2.45, 9.0], [-4.35, 2.07, 13.11], [2.47, 5.25, 13.09], [-1.12, 8.85, 13.11], [-0.32, 6.04, 13.12], [0.49, 3.24, 13.08], [-3.92, 9.63, 13.1], [-3.1, 6.84, 13.11], [-2.34, 4.06, 13.11], [-1.54, 1.25, 13.1], [-6.72, 10.42, 13.1], [-5.92, 7.65, 13.09], [-5.12, 4.85, 13.14], [-8.72, 8.44, 13.11], [-7.92, 5.64, 13.1], [-10.7, 6.44, 13.09], [0.06, 7.66, 14.59], [0.87, 4.85, 14.57], [-2.73, 8.45, 14.58], [-1.92, 5.66, 14.59], [-1.13, 2.86, 14.57], [-5.53, 9.26, 14.57], [-4.72, 6.46, 14.58], [-3.93, 3.66, 14.59], [2.86, 6.86, 14.57], [-8.34, 10.06, 14.56], [-7.53, 7.26, 14.57], [-6.73, 4.45, 14.58], [-10.33, 8.05, 14.56], [-9.53, 5.25, 14.56], [-12.33, 6.05, 14.55], [-4.33, 2.05, 16.03], [2.47, 5.25, 16.02], [-1.13, 8.85, 16.03], [-0.32, 6.05, 16.03], [0.47, 3.25, 16.02], [-3.93, 9.65, 16.01], [-3.12, 6.85, 16.02], [-2.33, 4.05, 16.03], [-1.53, 1.25, 16.02], [-6.73, 10.46, 16.01], [-5.93, 7.65, 16.01], [-5.13, 4.85, 16.03], [-8.73, 8.45, 16.01], [-7.93, 5.65, 16.01], [-10.73, 6.45, 16.0], [0.07, 7.65, 17.49], [0.87, 4.85, 17.49], [-2.73, 8.45, 17.48], [-1.93, 5.65, 17.48], [-1.13, 2.85, 17.48], [-5.53, 9.26, 17.46], [-4.73, 6.46, 17.47], [-3.93, 3.65, 17.48], [2.87, 6.85, 17.49], [-8.34, 10.06, 17.47], [-7.53, 7.26, 17.46], [-6.73, 4.45, 17.48], [-10.34, 8.06, 17.46], [-9.53, 5.25, 17.46], [-12.34, 6.06, 17.46], [-4.33, 2.05, 18.94], [2.47, 5.25, 18.95], [-1.13, 8.85, 18.95], [-0.32, 6.05, 18.94], [0.47, 3.25, 18.95], [-3.93, 9.65, 18.91], [-3.13, 6.85, 18.93], [-2.33, 4.05, 18.94], [-1.53, 1.25, 18.95], [-6.73, 10.45, 18.92], [-5.93, 7.65, 18.92], [-5.13, 4.85, 18.93], [-8.73, 8.45, 18.92], [-7.93, 5.65, 18.91], [-10.73, 6.45, 18.91], [-6.11, 9.18, 8.19], [-7.73, 4.4, 3.26], [-3.29, 6.06, 3.3], [-4.59, 3.23, 3.33], [-6.49, 7.32, 3.31], [-7.62, 10.32, 3.42], [-9.7, 6.38, 2.54], [-4.56, 9.26, 3.39], [-0.57, 1.19, 3.05], [-1.36, 4.01, 2.46], [2.52, 6.16, 3.39], [1.45, 3.25, 3.03], [-0.55, 7.3, 3.42], [-4.64, 7.36, 5.58], [-6.54, 3.24, 5.59], [-1.6, 6.22, 5.73], [-3.61, 10.26, 5.89], [-10.63, 7.27, 5.62], [-6.58, 9.35, 5.69], [-7.68, 6.1, 5.6], [2.46, 4.25, 5.52], [1.39, 7.34, 5.58], [-0.47, 3.25, 5.55], [4.44, 6.26, 5.64], [-3.49, 4.35, 5.47], [-7.44, 4.17, 8.09], [-4.87, 2.87, 7.89], [-6.9, 6.84, 8.14], [-9.82, 6.51, 8.35], [-4.3, 7.36, 8.39], [-0.43, 1.61, 7.92], [-2.95, 4.89, 8.02], [2.44, 6.39, 8.04], [1.66, 3.53, 8.14], [-0.86, 6.84, 8.35], [-7.48, 7.19, 10.88], [-6.78, 4.45, 10.87], [-2.7, 8.43, 10.76], [-5.46, 9.13, 10.66], [1.72, 2.07, 10.73], [-8.39, 10.18, 10.77], [-9.45, 5.19, 10.78], [0.83, 4.85, 10.76], [0.02, 7.66, 10.83], [-1.14, 2.94, 10.85], [2.73, 6.95, 10.79], [-1.85, 5.64, 10.77], [-4.68, 6.49, 10.91], [-3.9, 3.65, 10.8], [-0.34, 0.02, 11.27]], "top_of_the_easiest_route_A": [[-6.84, 4.75, 23.86], [-3.06, 8.53, 23.86], [-11.8, 5.64, 23.96], [-9.94, 7.49, 23.96], [0.02, 4.35, 0.05], [-1.68, 2.67, 0.04], [0.07, 7.65, 20.4], [0.88, 4.84, 20.41], [-2.72, 8.46, 20.39], [-1.93, 5.66, 20.37], [-1.14, 2.86, 20.42], [-5.54, 9.25, 20.35], [-4.74, 6.47, 20.36], [-3.93, 3.65, 20.37], [2.88, 6.84, 20.41], [-8.33, 10.06, 20.38], [-7.52, 7.26, 20.35], [-6.74, 4.45, 20.39], [-10.32, 8.06, 20.36], [-9.53, 5.26, 20.32], [-12.33, 6.05, 20.37], [-4.31, 2.05, 21.84], [2.48, 5.23, 21.94], [-1.12, 8.83, 21.93], [-0.34, 6.02, 21.84], [0.49, 3.23, 21.89], [-3.97, 9.68, 21.79], [-3.15, 6.85, 21.8], [-2.37, 4.08, 21.85], [-1.52, 1.22, 21.89], [-6.73, 10.42, 21.82], [-5.95, 7.66, 21.87], [-5.14, 4.86, 21.81], [-8.71, 8.44, 21.81], [-7.97, 5.68, 21.79], [-10.72, 6.43, 21.77], [-3.83, 6.52, 0.21], [-0.23, 8.9, 1.35], [-1.0, 6.49, 0.24], [-4.47, 9.22, 0.33], [-8.41, 5.08, 0.23], [-7.11, 9.76, 0.19], [-6.54, 7.14, 0.32], [2.37, 4.18, 0.43], [1.74, 6.92, 0.22], [0.64, 2.03, 0.43], [4.48, 6.3, 0.42], [-3.81, 3.68, 0.26], [-2.67, 8.08, 2.06], [-5.48, 5.37, 2.07], [-8.32, 8.46, 1.95], [-5.85, 10.96, 1.93], [-2.9, 2.06, 1.96], [0.53, 5.57, 1.98], [-5.67, 5.28, 4.42], [-2.65, 8.22, 4.45], [-5.62, 11.34, 4.26], [-8.74, 8.1, 4.27], [0.35, 5.23, 4.33], [-2.71, 2.23, 4.36], [-2.75, 8.54, 6.88], [-5.59, 5.36, 6.78], [-8.78, 8.14, 6.69], [-5.75, 11.37, 6.71], [-2.69, 2.17, 6.86], [0.55, 5.04, 6.68], [-5.28, 4.99, 9.12], [-3.64, 9.68, 8.97], [-5.78, 10.92, 9.04], [-8.68, 8.19, 9.13], [-0.47, 2.83, 7.71], [-4.98, 3.03, 7.63], [-4.31, 2.05, 13.1], [2.52, 5.24, 13.1], [-1.09, 8.83, 13.12], [-0.28, 6.04, 13.15], [0.5, 3.25, 13.1], [-3.89, 9.64, 13.14], [-3.1, 6.84, 13.15], [-2.3, 4.04, 13.12], [-1.5, 1.26, 13.15], [-6.69, 10.44, 13.13], [-5.9, 7.65, 13.11], [-5.1, 4.84, 13.15], [-8.7, 8.45, 13.14], [-7.9, 5.64, 13.1], [-10.69, 6.45, 13.13], [0.09, 7.66, 14.6], [0.9, 4.85, 14.59], [-2.7, 8.45, 14.59], [-1.91, 5.65, 14.6], [-1.11, 2.86, 14.6], [-5.51, 9.26, 14.59], [-4.71, 6.46, 14.6], [-3.91, 3.65, 14.59], [2.89, 6.86, 14.59], [-8.31, 10.06, 14.59], [-7.51, 7.26, 14.58], [-6.72, 4.45, 14.59], [-10.31, 8.07, 14.59], [-9.51, 5.26, 14.59], [-12.32, 6.06, 14.6], [-4.31, 2.05, 16.04], [2.49, 5.25, 16.04], [-1.11, 8.85, 16.04], [-0.31, 6.05, 16.04], [0.49, 3.25, 16.04], [-3.91, 9.65, 16.02], [-3.11, 6.85, 16.04], [-2.31, 4.05, 16.04], [-1.51, 1.25, 16.04], [-6.71, 10.45, 16.03], [-5.91, 7.65, 16.02], [-5.11, 4.84, 16.03], [-8.71, 8.45, 16.03], [-7.91, 5.65, 16.02], [-10.71, 6.46, 16.03], [0.08, 7.65, 17.49], [0.88, 4.85, 17.5], [-2.71, 8.45, 17.48], [-1.92, 5.65, 17.49], [-1.12, 2.85, 17.5], [-5.52, 9.25, 17.47], [-4.72, 6.45, 17.48], [-3.92, 3.65, 17.49], [2.88, 6.85, 17.5], [-8.32, 10.06, 17.48], [-7.52, 7.25, 17.47], [-6.72, 4.45, 17.48], [-10.32, 8.06, 17.48], [-9.52, 5.25, 17.47], [-12.33, 6.06, 17.48], [-4.32, 2.05, 18.95], [2.48, 5.25, 18.96], [-1.12, 8.85, 18.95], [-0.32, 6.05, 18.95], [0.48, 3.25, 18.96], [-3.92, 9.65, 18.92], [-3.12, 6.85, 18.93], [-2.32, 4.05, 18.94], [-1.52, 1.25, 18.96], [-6.72, 10.45, 18.93], [-5.92, 7.65, 18.92], [-5.12, 4.85, 18.93], [-8.72, 8.45, 18.92], [-7.92, 5.65, 18.92], [-10.72, 6.45, 18.92], [-5.35, 8.98, 7.37], [-7.8, 4.37, 3.22], [-3.41, 6.02, 3.3], [-4.64, 3.28, 3.35], [-6.59, 7.28, 3.28], [-7.78, 10.39, 3.24], [-9.75, 6.34, 2.51], [-4.62, 9.23, 3.22], [-0.67, 1.29, 3.02], [-1.48, 4.09, 2.46], [2.39, 6.21, 3.35], [1.36, 3.26, 2.98], [-0.56, 7.37, 3.44], [-4.75, 7.39, 5.48], [-6.66, 3.27, 5.6], [-1.73, 6.01, 5.45], [-3.72, 10.32, 5.58], [-10.84, 7.36, 5.5], [-6.7, 9.23, 5.35], [-7.75, 6.11, 5.59], [2.47, 4.19, 5.44], [1.27, 7.3, 5.69], [-0.79, 3.29, 5.33], [4.32, 6.28, 5.49], [-3.68, 4.17, 5.71], [-7.39, 4.22, 8.13], [-0.33, 0.17, 10.96], [-6.86, 7.03, 8.09], [-7.68, 10.07, 7.76], [-9.68, 6.12, 7.98], [-4.17, 7.08, 8.4], [-1.46, 0.76, 8.51], [-0.65, 5.03, 8.76], [1.73, 6.65, 8.37], [1.71, 3.73, 8.37], [-7.43, 7.16, 10.86], [-6.83, 4.41, 10.85], [-2.68, 8.39, 10.85], [-5.44, 9.22, 10.83], [1.67, 2.08, 10.86], [-8.26, 10.06, 10.78], [-9.59, 5.33, 10.82], [0.97, 4.91, 10.86], [0.16, 7.61, 10.75], [-1.08, 2.93, 10.7], [2.92, 6.88, 10.85], [-1.88, 5.65, 10.96], [-4.67, 6.46, 10.91], [-3.94, 3.67, 10.79], [-2.05, 6.49, 7.66]]}, "notes_on_the_results": {"doubts": ["For S in place of Al, with one Al vacancy, at the interface: its lowest form has an atom on another element's site, and might come apart. Such forms weren't sought systematically, so other cells may have one that was missed. In r²SCAN, at the relaxations' settings, it lies 0.13 eV under the lowest relaxed form with none, from which its barriers would be that much lower. The relaxed hops of its routes don't pass that form, so its barriers assume equilibrium between the forms, and leaving it may take more.", "For S in place of Al, with one Al vacancy, at the interface: its route along [010] passes a form with an atom on another element's site, and such routes weren't sought systematically.", "For S in place of Al, with one Al vacancy, at the interface: its route along [-100] passes a form with an atom on another element's site, and such routes weren't sought systematically.", "At the interface a lone Al vacancy's lowest form has antisites in r²SCAN. Those weren't sought systematically beside the guest, so the pair may be only metastable, and its values don't compare with that vacancy's."]}, "run_times": ["search for forms and paths on the learned potential PET-MAD (197 atoms): 14,735 s on 16 vCPUs (AMD EPYC).", "r²SCAN relaxations of forms, paths and saddles in the DFT code, 26 runs (197 atoms): 15 to 372 s each on one H100.", "force constants on the learned potential PET-MAD, from which DFT's optimiser starts, 22 runs (197 atoms): 65 to 402 s each on 8 vCPUs (AMD EPYC, Intel Xeon).", "search for forms and paths on the learned potential PET-MAD, 22 runs (95 to 197 atoms): 2 to 2,475 s each on 8 vCPUs (AMD EPYC, Intel Xeon).", "r²SCAN single point, with a search for lower electronic states, in the DFT code, 8 runs (197 to 198 atoms): 63 to 69 s each on one H100.", "PBEsol stresses of the perfect crystal, for its lattice, in the DFT code (6 atoms): 51 s on 16 vCPUs (AMD EPYC).", "PBEsol single point, with a search for lower electronic states, in the DFT code, 3 runs (197 atoms): 33 to 42 s each on one H100.", "RPBE stresses of the perfect crystal, for its lattice, in the DFT code (6 atoms): 49 s on 16 vCPUs (AMD EPYC).", "RPBE single point, with a search for lower electronic states, in the DFT code, 3 runs (197 atoms): 33 s each on one H100.", "PBEsol single point, with a search for lower electronic states, in the DFT code (198 atoms): 676 s on 16 vCPUs (AMD EPYC).", "RPBE single point, with a search for lower electronic states, in the DFT code (198 atoms): 931 s on 16 vCPUs (AMD EPYC).", "r²SCAN relaxations of forms, paths and saddles in the DFT code, 7 runs (95 atoms): 243 to 652 s each on 8 vCPUs (AMD EPYC 9755).", "r²SCAN single point, with a search for lower electronic states, in the DFT code, 5 runs (95 to 96 atoms): 389 to 665 s each on 8 vCPUs (AMD EPYC, AMD EPYC 9755).", "PBEsol single point, with a search for lower electronic states, in the DFT code, 4 runs (95 to 96 atoms): 208 to 245 s each on 8 vCPUs (AMD EPYC, AMD EPYC 9755).", "RPBE single point, with a search for lower electronic states, in the DFT code, 4 runs (95 to 96 atoms): 218 to 253 s each on 8 vCPUs (AMD EPYC, AMD EPYC 9755)."]}